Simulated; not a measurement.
{"property": "migration barrier of a dopant or an impurity", "host": "SiC", "host_structure": "3C", "guest": "Ru", "defect": "interstitial Ru", "charge": 2, "unpaired_electrons": 0, "choice_of_charge": "A rough first look in r²SCAN tried the charges +4, +3, +2, +1 and 0, and set aside +4 and +3, for which it had no lowest form that held its carriers. This one was taken as the lowest of the rest over part of the gap. It needn't be the stable one at a given Fermi level.", "definition": "The highest point of the lowest path that was found on which the guest can travel without end in at least one direction, counted from the defect's lowest form (a form is a relaxed local minimum), at a fixed charge and spin. As for diffusion in equilibrium, the path needn't pass through that form, though a guest that starts there has to get out of it first. The guest may take a host atom's site while that atom stays beside it (within 3.3 Å for the lowest form, unless the path has a lower one, and about 4.7 Å on the way, or 0.3 Å more in the larger cell). It leaves out the energy to form the defect, and any trapping at others.", "method": "Plane-wave PAW DFT in our DFT code, on the host's r²SCAN lattice, with the supercell fixed and all atoms free. Forms were relaxed from many starts and joined by climbing-image elastic bands, in r²SCAN at 420 eV, in 128 sites with one mean-value k-point. The search then went on from its low forms and hops in 250 sites with one mean-value k-point. In all it took 164 relaxations and 123 bands in r²SCAN. r²SCAN's barrier is from single points on the deciding structures, at 520 eV with 2×2×2 k-points. HSE06's adds to each of those the change from r²SCAN to HSE06 in the 128-site cell, where both relaxed the forms and the bands. HSE06 had no search of its own. The barrier has no spin polarisation. Single points at 420 eV, with the searches' k-points, then tested the lowest form and the highest saddle against r²SCAN's triplet and, if that lay under 2.5 eV above, against a start with opposite spins. Warnings about magnetism can come from those. A charged cell has a uniform background, and no correction, which would nearly cancel in a barrier. There is no zero-point, thermal, spin–orbit or added dispersion term.", "known_errors": "Against measured barriers of interstitials, r²SCAN missed 13 in covalent semiconductors, mostly silicon, by 0.11 eV on average (at worst 0.75 too low); 5 of H, Li and He in TiO₂, SnO₂ and In₂O₃ by 0.42 eV on average (at worst 1.15 too low); and 10 loosely measured ones, most in nitrides, by 0.43 eV on average (at worst 1.15 too low). HSE06 did about as well. None was of a halogen or in HfO₂, ZrO₂ or Al₂O₃, and a measured barrier can include trapping or be along a harder direction. The search can miss a lower form or path. A second one, with other random starts and twice the effort, moved 3 of 97 barriers by over 0.1 eV. VASP, on the same structures, came within 0.02 eV of 18 r²SCAN barriers of closed-shell defects in hosts with a gap, on average, and 0.11 at worst.", "migration_barrier_eV": {"r2SCAN": 3.18, "HSE06": 3.53}, "r2SCAN_barrier_is_for_travel": "in all three dimensions", "directions": {"about": "These are r²SCAN's as relaxed, and those by extent count from form A. Directions and planes are in the conventional cell, and stand for their equivalents, which together may span more dimensions than one path does. All but the lowest had a lighter search, and so are upper bounds.", "r2SCAN_barriers_by_extent_of_travel_eV": {"in all three dimensions": 3.14}}, "path": {"about": "Structures and energies here are r²SCAN's as relaxed, before the final single points, and energies count from form A. A letter stands for all of a form's copies by symmetry, and a hop may be taken either way. Up to five of the lowest forms are listed, with those on the path. Other atoms than those named may lie well off their sites.", "forms": {"A": {"r2SCAN_energy_eV": 0.0, "is": "Ru between the sites. Nearest to the guest are 4 Si at 2.15 Å and 6 C at 2.21 Å."}, "B": {"r2SCAN_energy_eV": 1.62, "is": "Ru between the sites. Nearest to the guest are 1 C at 1.71 Å."}, "C": {"r2SCAN_energy_eV": 2.47, "is": "Ru between the sites. Nearest to the guest are 3 C at 1.97 to 2.02 Å, 3 Si at 2.24 to 2.30 Å and 1 C at 2.27 Å."}, "D": {"r2SCAN_energy_eV": 2.8, "is": "Ru 0.6 Å from a site of Si, with a displaced Si atom 2.2 Å from it. Nearest to the guest are 3 C at 1.95 to 2.06 Å and 1 Si at 2.20 Å."}, "E": {"r2SCAN_energy_eV": 2.98, "is": "Ru on a site of C, with a displaced C atom 1.9 Å from it. Nearest to the guest are 1 C at 1.94 Å and 4 Si at 2.19 to 2.33 Å."}, "F": {"r2SCAN_energy_eV": 3.01, "is": "Ru on a site of Si, with a displaced Si atom 2.2 Å from it. Nearest to the guest are 4 C at 1.97 to 2.19 Å and 1 Si at 2.17 Å."}}, "hops": [{"hop": 1, "between": ["A", "D"], "largest_moves": "Si by 1.6 Å and Ru by 1.3 Å", "r2SCAN_energies_along_it_eV": [0.0, 0.75, 2.44, 3.14, 2.8], "is_the_highest": true}, {"hop": 2, "between": ["D", "F"], "largest_moves": "Ru by 0.5 Å", "r2SCAN_energies_along_it_eV": [2.85, 2.93, 3.09, 2.96, 2.97]}], "a_sequence_of_hops_that_repeats": [1, 2, 2, 1], "at_the_highest_saddle": "Nearest to the guest are 3 C at 2.00 to 2.10 Å, 1 Si at 2.13 Å and 3 Si at 2.42 to 2.46 Å."}, "r2SCAN_as_relaxed_by_sites_in_the_supercell_eV": {"128": 3.17, "250": 3.14, "128, for the larger cell's form and saddle": 3.17}, "structures": {"about": "The cells are the host's r²SCAN ones. The atoms are those within 4.5 Å of the guest, in Å from it, as r²SCAN relaxed them. The saddle needn't lie beside the lowest form.", "space_group": "F-43m (216)", "conventional_cell_ang": [[4.356, 0.0, 0.0], [0.0, 4.356, 0.0], [0.0, 0.0, 4.356]], "supercell_ang": [[0.0, 10.891, 10.891], [10.891, 0.0, 10.891], [10.891, 10.891, 0.0]], "lowest_form": ["Ru 0.00 0.00 0.00", "Si -1.24 1.24 -1.24", "Si -1.24 -1.24 1.24", "Si 1.24 -1.24 -1.24", "Si 1.24 1.24 1.24", "C -2.21 0.00 0.00", "C 0.00 -2.21 0.00", "C 0.00 0.00 2.21", "C 0.00 2.21 0.00", "C 0.00 0.00 -2.21", "C 2.21 0.00 0.00", "Si -3.28 1.11 1.11", "Si -3.28 -1.11 -1.11", "Si -1.11 -3.28 -1.11", "Si -1.11 1.11 3.28", "Si -1.11 3.29 1.11", "Si -1.11 -1.11 -3.29", "Si 1.11 -3.29 1.11", "Si 1.11 -1.11 3.29", "Si 1.11 1.11 -3.29", "Si 1.11 3.29 -1.11", "Si 3.29 -1.11 1.11", "Si 3.29 1.11 -1.11", "C -2.18 -2.18 -2.18", "C -2.18 2.18 2.18", "C 2.18 -2.18 2.18", "C 2.18 2.18 -2.18", "C -2.26 2.26 -2.26", "C 2.26 -2.26 -2.26", "C -2.26 -2.26 2.26", "C 2.26 2.26 2.26"], "highest_saddle": ["Ru 0.00 0.00 0.00", "C 0.65 0.60 1.79", "C -1.80 0.60 -0.65", "C 0.65 -1.89 -0.66", "Si -0.67 -1.91 0.65", "Si 1.66 -0.58 -1.67", "Si 1.69 1.67 0.63", "Si -0.64 1.66 -1.70", "C 0.49 2.65 -0.50", "C 2.71 0.49 -0.49", "C 0.48 0.49 -2.72", "Si -0.60 1.58 2.78", "Si -2.79 1.58 0.59", "Si 1.60 -0.62 2.80", "Si -2.81 -0.62 -1.61", "C -1.89 -1.94 1.88", "Si 1.73 -2.85 0.59", "Si -0.59 -2.85 -1.74", "C -1.69 2.65 1.68", "C 2.69 -1.70 1.68", "C -1.69 -1.70 -2.70", "Si -0.60 3.75 0.59", "Si 3.79 -0.61 0.59", "Si -0.60 -0.61 -3.80", "Si -2.81 -0.61 2.80", "Si -0.64 -2.87 2.94", "Si -2.95 -2.87 0.63", "C 0.46 -3.80 1.65", "C -1.66 -3.80 -0.46", "C 2.70 -1.70 -2.71", "C 2.73 2.71 1.70", "C -1.71 2.71 -2.74", "C -1.68 0.47 3.85", "C -3.86 0.47 1.67", "C 0.48 -1.71 3.87", "C -3.88 -1.71 -0.49", "Si 1.59 3.75 -1.60", "Si 3.79 1.58 -1.60", "Si 1.60 1.58 -3.80"]}, "warnings_in_any_run_including_those_set_aside": {"cutoff_below_recommended": "The cutoff of 420 eV is below the recommended 500 eV.", "lost_moment": "An atom or the cell lost its initial magnetic moment.", "changed_orbitals": "An atom's p, d or f electrons moved to other orbitals or atoms between two SCF runs.", "neb_electronic_states": "The barrier may be based on energies from two different electronic states.", "neb_end_point": "The last end point has a residual force of 0.137 eV/Å, so the barrier from this end point is underestimated.", "barrier_in_doubt": "The path is highest at an end point, so it has no barrier, to the accuracy of force_tolerance."}, "run_times": ["a first look at one charge, with several r²SCAN relaxations side by side, in our DFT code (129 atoms): 406 s on 16 vCPUs (AMD EPYC).", "a stretch of the search, which is many r²SCAN relaxations and elastic bands, in our DFT code, 4 runs (129 to 251 atoms): 2,051 to 6,619 s each on 16 vCPUs (AMD EPYC).", "r²SCAN single point, in our DFT code, 3 runs (129 atoms): 20 to 25 s each on 16 vCPUs (AMD EPYC).", "r²SCAN single point, at the higher cutoff and on the finer mesh, in our DFT code, 3 runs (251 atoms): 106 to 145 s each on 16 vCPUs (AMD EPYC).", "relaxations in r²SCAN and then in HSE06, in our DFT code (129 atoms): 76 s on 16 vCPUs (AMD EPYC).", "elastic bands in r²SCAN and then in HSE06, with their ends' relaxations, in our DFT code, 2 runs (129 atoms): 442 to 576 s each on 16 vCPUs (AMD EPYC).", "HSE06 single point, in our DFT code (129 atoms): 58 s on 16 vCPUs (AMD EPYC).", "r²SCAN single points that test a closed shell against spin-polarised states, in our DFT code (251 atoms): 282 s on 16 vCPUs (AMD EPYC).", "r²SCAN and HSE06 single points that test a closed shell against spin-polarised states, in our DFT code, 2 runs (129 atoms): 357 to 400 s each on 16 vCPUs (AMD EPYC)."]}